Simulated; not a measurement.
{"formula": "BaC2", "space_group": "C2/c", "property": "spin–orbit splittings at the band edges", "method": {"name": "r²SCAN with spin–orbit coupling", "program": "dft", "known_error": "In our tests on 11 semiconductors with no atom heavier than tellurium, r²SCAN's split-off energies were typically 5% under the measured ones (in Carrier and Wei, arXiv:cond-mat/0403409), while its gaps are usually too narrow, and its spin splittings have had only one test against measurement (Sakano et al., arXiv:1205.3005)."}, "notes": ["The bands, and so the gap, were made self-consistent with spin–orbit coupling, with no atom moved.", "The crystal has an inversion, which with time reversal keeps every level twofold, so no band's spins are split.", "Coordinates of k are in the reciprocal axes of the conventional cell.", "The remaining notes are on the crystal's structure and ground state.", "The gap in r²SCAN is typically 20 to 30% too narrow, by our tests."], "values": {"r²SCAN_gap_without_the_coupling_eV": 2.33, "r²SCAN_gap_with_the_coupling_eV": 2.33, "valence_top_at": "zone-boundary point k = (0.5, 0.5, −0.5)", "conduction_bottom_at": "zone-boundary point k = (1, 0, 0)", "valence_spin_splitting_meV": 0, "valence_spin_splitting_coefficient_α_eV_Å": 0, "conduction_spin_splitting_meV": 0, "conduction_spin_splitting_coefficient_α_eV_Å": 0}, "structure": {"cell": {"a": 7.568, "b": 4.782, "c": 8.182, "beta": 108.76}, "sites": [["Ba", "4e", 0, 0.1865, 0.25], ["C", "8f", 0.2321, 0.3495, 0.9473]], "relaxed_in": "r²SCAN", "starting_structure": "a calculated one from the Materials Project"}, "ground_state": {"method": "r²SCAN", "program": "dft", "energy_above_hull_meV_per_atom": 44, "magnetic_order": "none"}, "notes_on_the_results": {"notes": ["Without the coupling, neither edge is a threefold level that lies clear of the other bands, so no split-off energy is given."]}, "run_times": {"this_property": ["r²SCAN+SOC single point with band energies (6 atoms, 75 k-points, with a search for the band edges over many further k-points): 26 s on 16 vCPUs (AMD EPYC)."]}}